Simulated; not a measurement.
{"formula": "Li7TaO6", "space_group": "R3", "property": "point defect", "of": {"defect": "Li vacancy", "site": ["Li", "9b", 0.0163, 0.7291, 0.564]}, "method": {"name": "HSE06 supercell at one k-point, with the atoms held where r²SCAN left them after a search in PBEsol, and corrected for its size", "program": "VASP 6.6.1, with our DFT code for the band gap and the permittivities, and pydefect 0.10.1 for the correction", "known_error": "This sort of defect wasn't checked systematically, but donors' levels deeper than 0.1 eV were 0.3 eV from measured ones on average, and anion vacancies' 0.5 eV; it binds localised holes less deeply than our study in r²SCAN, by up to 2 eV in the widest gaps."}, "notes": ["Only the nearest neighbours are listed, so longer bonds may be left out.", "In such a compound of Ta, HSE06's gap may be too wide as well as too narrow, and the levels' depths err with it.", "The remaining notes are on the crystal's structure and ground state.", "In a wide-gap oxide of Ti, V, Nb, Ta, Mo or W, the gap in r²SCAN is typically 0 to 15% below the measured edge of absorption, by our tests."], "caution": "Some of these results are doubtful; see the notes after them.", "structure": {"cell": {"a": 5.516, "c": 14.574}, "sites": [["Li", "3a", 0, 0, 0], ["Li", "9b", 0.0059, 0.3893, 0.4619], ["Li", "9b", 0.0163, 0.7291, 0.564], ["Ta", "3a", 0, 0, 0.3475], ["O", "9b", 0.0487, 0.6766, 0.0949], ["O", "9b", 0.0555, 0.3539, 0.932]], "relaxed_in": "r²SCAN", "starting_structure": "a calculated one from the Materials Project"}, "values": {"host_band_gap_eV": 6.1, "stable_charges": [0, -1], "further_charges_may_be_stable": true, "transition_levels": [{"charges": "0/-1", "above_valence_band_eV": 0.81, "below_conduction_band_eV": 5.29}]}, "ground_state": {"method": "r²SCAN", "program": "our DFT code", "energy_above_hull_meV_per_atom": 35, "magnetic_order": "none"}, "notes_on_the_results": {"notes": ["Charges from +1 to −1 were calculated, in a supercell of 84 atoms whose images lie 9.7 Å apart. There, at one mean-value k-point, away from Γ, VASP relaxed 13 defect structures with PBEsol, and then, with r²SCAN, the best at each charge that the defect held. A relaxation stops, often at its first step in the second functional, once it is predicted to gain under 4 meV more in the first or 8 meV in the second, and that gain is counted. One that runs out of steps may have up to 50 meV left. The size correction (after Kumagai and Oba) uses a static permittivity of 11.4 to 14.2 by axis. Of three sites it is on the one that is lowest at a charge of −1, by 0.17 and 0.17 eV in PBEsol. Its other charges were started only there, and on another site its levels may differ.", "VASP then ran HSE06 on two of the defect's structures and on the perfect cell, with the atoms held. Those are the states that were stable in r²SCAN or might become so, and the hybrid hasn't tested any other charge. The valence-band top is the perfect cell's highest level, moved by r²SCAN's step from its k-point to the true top, and the gap of 6.1 eV is HSE06's by our DFT code. These values leave out spin–orbit coupling, which narrows the ground state's gap by 0.05 eV.", "As the Fermi level rises through the gap, the defect's charge goes from 0 to −1. (0/−1) lies 0.81 eV above the valence-band top and 5.29 eV below the conduction-band bottom. No positive state was found to be stable in the gap (but no starting structure put a second hole into the first one's distortion).", "Counting from the valence-band top, the study from r²SCAN's energies, in the same gap, has (0/−1) at 1.46 eV. That study's energy at a charge of 0 isn't plain r²SCAN's, whose self-interaction tends to spread a carrier. The trapped hole's energy is taken from its orbital, as calculated in the same structure without that carrier.", "At a charge of −1, one Li atom nearby moves 1.8 Å, to lie between two empty sites, and then has 3 O at 1.89 to 2.01 Å. At a charge of 0, with one unpaired electron and 89% of the atoms' spin on two O, one Li atom nearby moves 1.8 Å, to lie between two empty sites, and then has 3 O at 1.88 to 2.02 Å.", "With self-interaction taken out, the study in r²SCAN traps a hole 1.46 eV from the valence-band top, at a charge of 0. Methods can differ by half an eV or more on such a carrier, even on one structure.", "The study in r²SCAN has these doubts, which the hybrid hasn't tested. With the Fermi level at the valence-band top, Ta on Li's site and a distant vacancy of Ta together cost 1.0 eV less, so there this vacancy may turn into such a pair."]}, "run_times": {"this_property": ["Our DFT code, HSE06 single point with band energies (14 atoms, 50 k-points, bands at 4 k-points): 29 s on 16 vCPUs (AMD EPYC).", "Our DFT code, r²SCAN single point with band energies (14 atoms, 196 k-points, bands at 4 k-points): 10 s on 4 vCPUs (AMD EPYC).", "Our DFT code, r²SCAN DFPT Γ-point phonons, permittivity and Born charges with their ground state (14 atoms, 4×4×4 k-mesh, further k-points of its own for the field's response): 13 s on 16 vCPUs (AMD EPYC).", "pydefect, finite-size charge corrections, 22 runs: 2 to 5 s each on 4 vCPUs, summing to 54 s.", "Its runs, timed or not, include those on the perfect crystal, and the semilocal search for the defect's structures."]}}